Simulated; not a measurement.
{"material": "amorphous SiO₂/largely crystalline HfO₂ with an oxide layer of 75% Be and 25% Ti", "family": "dipole layers between amorphous silica and largely crystalline hafnia", "design": {"dopant": "Ti", "codopant": "Be", "share": 75}, "added_cations_1e14_per_cm2": {"Be": 5.44, "Ti": 1.81}, "method": "Learned potentials made this structure. NEP89 quenched the two films, and PET-MAD relaxed them, and then, with every mass set to 25 u, melted the middle of the stack at 5000 K, held it at 3200 K for 4.5 ps, cooled it to 1400 K in 9 ps and then to 100 K, and relaxed it. r²SCAN at 500 eV (PAW, Γ point, dipole correction) then relaxed it for up to 12 steps, towards 0.12 eV/Å. Atoms tagged 0 stayed where the potentials put them, and those tagged 2 moved as one body. The undoped stacks' and crystalline oxides' values were calculated beforehand in the DFT code, with the same PAW files. A threshold shift is the vacuum step of a blank, which is the same stack with a layer of HfO₂, less this stack's.", "check_against_measurements": "This method missed its check: for six elements, differences between mean shifts were 0.32 V off, where 0.25 was allowed and predicting no change gives 0.44. That supports a large change's direction, and not its size. The other quantities are unchecked. No measured shift was compared for Be. Measured with Ti alone, in other stacks: about +0.25 V for 1 nm of its oxide (Maeng et al., Applied Physics Letters 96, 082905, 2010).", "limits": "There is no silicon channel, gate metal or fixed charge, and the layer was put at the interface by hand. The potentials have no explicit long-range electrostatics. PET-MAD's energies favour large dipoles more than r²SCAN's do, so it probably exaggerates differences between layers. The slab's free faces can set its gap. The melt's height is fixed by an assumed volume for each oxide, which the added thickness mostly repeats.", "note": "This is one small glass. Its step scatters from glass to glass by 0.6 to 1.2 V, depending on the layer, so only the mean of many is a prediction. A state's shares are as the DFT code divides it among the atoms, and another division would give other shares.", "zero_of_the_shifts": "The blank only adds HfO₂ to HfO₂, which should shift nothing, yet its vacuum step lies 0.26 ± 0.05 V from that of the stack with no layer, for an unknown cause. So the zero of these shifts is unsure by about that much, and those from the blank were mostly more negative than the measured ones.", "threshold_shift_of_all_cells_V": {"mean": 0.125, "standard_error": 0.074, "cells": 128, "mean_from_the_stack_with_no_layer": 0.389}, "r2SCAN": {"vacuum_step_hafnia_less_silica_eV": -2.694, "slab_gap_eV": 2.862, "highest_filled_state_shares": {"O": 0.94, "Si": 0.04, "Hf": 0.0, "Be": 0.02, "Ti": 0.0}, "lowest_empty_state_shares": {"O": 0.19, "Si": 0.01, "Hf": 0.03, "Be": 0.01, "Ti": 0.76}, "threshold_shift_V": 0.691, "largest_force_left_eV_per_angstrom": 0.107, "dopants": {"Be": {"effective_coordination_number": 2.98, "oxygen_bond_angstrom": 1.551, "share_of_its_oxygens_on_Si": 0.62, "share_of_its_oxygens_on_Hf": 0.31}, "Ti": {"effective_coordination_number": 3.86, "oxygen_bond_angstrom": 1.846, "share_of_its_oxygens_on_Si": 0.38, "share_of_its_oxygens_on_Hf": 0.38}}, "Si_O_Si_bridges": 35, "oxygens_on_one_Si": 26, "O_O_bonds": 0}, "structure_from_the_learned_potentials": {"cell_angstrom": [10.5, 10.5, 29.0], "elements": "O O Si O Si Si Si O O O O Si O O O O O O O Si O Si O Si O Si Si O O Si O Si O O O O O Si O O Si O Si Si O O Si O O O O Si Si O O O Si O Si O O O O O O O O Si O Si Si O Hf O O Hf O Hf O O Hf O Hf O O O O O Hf Hf O O Hf O O O O Hf O O Hf O O O O O O O Hf Hf O O O O Hf O Hf O Hf Hf O O Hf Hf Hf O O Hf O O Hf O Hf O O O O Hf O Hf O O O O Be O O Be Be O Be Be O O Ti Ti O O O O O Be", "tags": "011100011011011010010101011011011011110001000101111110110001100010011101221111111222212112211211212112111122122121222221122211212222211122112121111111111111111111", "positions_angstrom": [[1.367, 3.552, 9.422], [0.314, 2.529, 11.652], [5.657, 4.797, 10.535], [7.227, 4.247, 11.176], [2.68, 0.043, 7.627], [1.785, 3.06, 7.926], [7.221, 2.867, 6.311], [4.162, 0.107, 12.643], [9.282, 10.381, 11.201], [1.906, 1.447, 7.859], [8.567, 2.715, 12.951], [5.717, 0.592, 12.825], [5.672, 4.278, 9.014], [1.697, 8.362, 16.131], [6.08, 0.177, 14.379], [3.459, 10.0, 8.973], [2.997, 2.345, 12.553], [0.466, 3.497, 7.0], [2.461, 7.602, 8.952], [2.625, 0.749, 12.644], [6.526, 1.433, 5.909], [9.336, 0.734, 16.528], [8.234, 2.994, 7.663], [7.771, 0.087, 10.696], [9.153, 5.465, 6.933], [3.286, 3.935, 12.416], [1.391, 1.748, 15.047], [6.089, 9.77, 7.143], [7.623, 1.711, 10.551], [7.448, 2.664, 11.852], [8.081, 5.749, 9.251], [0.232, 9.597, 11.29], [8.645, 9.887, 15.959], [5.876, 3.805, 6.524], [1.897, 0.576, 14.076], [6.67, 10.174, 11.869], [4.505, 4.051, 11.36], [0.775, 3.832, 10.891], [10.291, 7.312, 8.246], [7.688, 7.738, 7.721], [4.943, 3.433, 7.834], [8.23, 1.847, 16.048], [8.811, 6.591, 8.054], [9.366, 3.856, 6.78], [3.839, 0.305, 6.479], [3.865, 8.3, 11.069], [5.399, 0.698, 6.876], [9.966, 4.787, 10.73], [8.466, 6.629, 11.861], [5.644, 2.858, 15.596], [3.676, 4.78, 13.807], [8.889, 5.668, 14.88], [8.524, 5.472, 10.801], [5.242, 8.067, 8.933], [5.699, 6.319, 10.832], [7.576, 4.867, 15.208], [3.756, 8.474, 9.505], [8.5, 3.417, 5.391], [6.584, 8.789, 8.311], [3.82, 9.749, 15.309], [10.025, 5.145, 13.914], [1.533, 9.385, 7.33], [3.312, 3.668, 7.624], [7.314, 9.8, 9.36], [9.579, 5.938, 16.451], [0.505, 9.265, 9.723], [5.182, 1.82, 8.066], [2.811, 2.82, 19.652], [0.567, 2.908, 14.221], [2.882, 9.376, 16.562], [1.046, 8.33, 8.509], [1.584, 0.002, 11.658], [8.379, 9.589, 22.075], [4.881, 0.525, 23.602], [7.183, 6.525, 17.594], [1.081, 6.713, 16.91], [1.379, 9.458, 19.931], [3.367, 4.238, 16.189], [8.361, 9.227, 20.007], [5.176, 5.162, 16.377], [8.573, 4.97, 18.17], [10.126, 5.457, 21.793], [1.374, 4.338, 22.079], [3.129, 0.201, 21.79], [3.127, 5.449, 21.784], [9.54, 0.625, 18.139], [10.129, 0.206, 21.782], [9.991, 3.551, 18.301], [6.366, 3.028, 19.359], [6.629, 6.925, 23.175], [1.377, 0.523, 23.603], [6.269, 8.187, 15.685], [5.092, 7.074, 17.068], [1.374, 2.965, 23.553], [5.056, 6.748, 19.187], [1.592, 1.68, 19.575], [4.874, 2.967, 23.557], [8.251, 8.041, 16.379], [3.126, 2.923, 21.597], [7.944, 4.236, 19.958], [6.818, 10.471, 19.252], [8.376, 5.777, 23.609], [2.638, 2.481, 15.729], [1.251, 6.717, 18.99], [9.965, 8.138, 17.565], [2.419, 0.18, 17.399], [10.127, 8.18, 21.596], [6.628, 8.178, 21.592], [6.99, 7.43, 19.557], [10.128, 6.927, 23.181], [4.878, 5.776, 23.598], [5.028, 9.808, 19.954], [10.129, 2.93, 21.595], [8.828, 6.616, 19.539], [3.129, 6.922, 23.172], [3.128, 8.174, 21.588], [10.13, 1.673, 23.177], [6.63, 0.206, 21.785], [6.629, 1.671, 23.18], [3.107, 10.403, 19.215], [1.846, 4.202, 20.043], [8.379, 0.524, 23.603], [1.378, 9.588, 22.074], [3.128, 1.672, 23.181], [10.347, 8.127, 19.495], [3.174, 3.738, 18.196], [8.378, 8.219, 23.548], [3.24, 5.602, 19.327], [4.877, 8.217, 23.546], [8.38, 2.965, 23.55], [4.878, 4.334, 22.078], [6.629, 5.453, 21.787], [8.378, 4.34, 22.08], [4.816, 4.277, 20.011], [4.085, 1.748, 19.497], [6.866, 8.826, 18.087], [1.38, 8.217, 23.547], [4.879, 9.588, 22.074], [6.989, 3.845, 17.661], [9.998, 2.04, 19.462], [1.38, 5.776, 23.604], [3.821, 8.719, 17.757], [6.623, 2.927, 21.599], [7.884, 1.632, 19.788], [4.914, 7.37, 11.583], [4.031, 7.192, 15.247], [6.161, 1.156, 17.786], [9.316, 7.499, 12.798], [0.66, 4.415, 14.573], [4.998, 7.326, 13.129], [6.434, 4.232, 16.086], [10.075, 2.699, 12.951], [6.042, 2.157, 12.541], [1.546, 5.073, 15.684], [5.001, 8.667, 14.457], [6.476, 1.385, 15.907], [3.092, 6.114, 17.394], [10.435, 8.42, 12.343], [8.725, 7.286, 14.475], [0.284, 1.067, 15.971], [1.942, 4.601, 11.782], [4.219, 6.276, 13.99]]}, "structure_after_r2SCAN": {"cell_angstrom": [10.5, 10.5, 29.0], "elements": "O O Si O Si Si Si O O O O Si O O O O O O O Si O Si O Si O Si Si O O Si O Si O O O O O Si O O Si O Si Si O O Si O O O O Si Si O O O Si O Si O O O O O O O O Si O Si Si O Hf O O Hf O Hf O O Hf O Hf O O O O O Hf Hf O O Hf O O O O Hf O O Hf O O O O O O O Hf Hf O O O O Hf O Hf O Hf Hf O O Hf Hf Hf O O Hf O O Hf O Hf O O O O Hf O Hf O O O O Be O O Be Be O Be Be O O Ti Ti O O O O O Be", "tags": "011100011011011010010101011011011011110001000101111110110001100010011101221111111222212112211211212112111122122121222221122211212222211122112121111111111111111111", "positions_angstrom": [[1.367, 3.552, 9.422], [0.252, 2.445, 11.596], [5.612, 4.747, 10.547], [7.176, 4.201, 11.186], [2.68, 0.043, 7.627], [1.785, 3.06, 7.926], [7.221, 2.867, 6.311], [4.119, 0.026, 12.662], [9.25, 10.324, 11.229], [1.906, 1.447, 7.859], [8.506, 2.636, 12.952], [5.674, 0.51, 12.831], [5.672, 4.278, 9.014], [1.511, 8.183, 16.08], [5.988, 0.043, 14.383], [3.459, 10.0, 8.973], [2.949, 2.255, 12.542], [0.466, 3.497, 7.0], [2.461, 7.602, 8.952], [2.586, 0.664, 12.643], [6.526, 1.433, 5.909], [9.173, 0.552, 16.511], [8.234, 2.994, 7.663], [7.749, 0.053, 10.71], [9.153, 5.465, 6.933], [3.226, 3.842, 12.401], [1.247, 1.589, 15.026], [6.089, 9.77, 7.143], [7.581, 1.672, 10.56], [7.383, 2.612, 11.86], [8.081, 5.749, 9.251], [0.199, 9.54, 11.29], [8.408, 9.716, 16.012], [5.876, 3.805, 6.524], [1.849, 0.46, 14.065], [6.646, 10.125, 11.875], [4.447, 3.983, 11.344], [0.722, 3.767, 10.875], [10.291, 7.312, 8.246], [7.688, 7.738, 7.721], [4.943, 3.433, 7.834], [8.071, 1.694, 16.094], [8.811, 6.591, 8.054], [9.366, 3.856, 6.78], [3.839, 0.305, 6.479], [3.853, 8.296, 11.072], [5.399, 0.698, 6.876], [9.916, 4.724, 10.737], [8.41, 6.557, 11.875], [5.49, 2.692, 15.579], [3.6, 4.644, 13.817], [8.761, 5.498, 14.859], [8.482, 5.419, 10.793], [5.242, 8.067, 8.933], [5.636, 6.269, 10.836], [7.416, 4.737, 15.182], [3.756, 8.474, 9.505], [8.5, 3.417, 5.391], [6.584, 8.789, 8.311], [3.687, 9.613, 15.339], [9.896, 4.997, 13.882], [1.533, 9.385, 7.33], [3.312, 3.668, 7.624], [7.314, 9.8, 9.36], [9.442, 5.687, 16.44], [0.505, 9.265, 9.723], [5.182, 1.82, 8.066], [2.593, 2.594, 19.597], [0.469, 2.76, 14.182], [2.686, 9.201, 16.534], [1.046, 8.33, 8.509], [1.551, -0.069, 11.658], [8.155, 9.306, 22.056], [4.657, 0.241, 23.584], [7.023, 6.328, 17.581], [0.922, 6.527, 16.87], [1.154, 9.206, 19.922], [3.211, 4.08, 16.139], [8.122, 8.957, 19.974], [5.019, 5.021, 16.335], [8.396, 4.74, 18.132], [9.902, 5.174, 21.775], [1.15, 4.055, 22.06], [2.905, -0.082, 21.772], [2.903, 5.165, 21.766], [9.446, 0.417, 18.107], [9.905, -0.077, 21.764], [9.805, 3.316, 18.259], [6.176, 2.792, 19.321], [6.404, 6.641, 23.157], [1.152, 0.24, 23.585], [6.109, 8.012, 15.662], [4.914, 6.916, 17.061], [1.15, 2.682, 23.534], [4.86, 6.503, 19.167], [1.375, 1.451, 19.558], [4.649, 2.683, 23.538], [8.064, 7.846, 16.349], [2.902, 2.639, 21.578], [7.767, 3.966, 19.931], [6.555, 10.22, 19.235], [8.152, 5.494, 23.591], [2.455, 2.32, 15.776], [1.06, 6.487, 18.96], [9.78, 7.912, 17.542], [2.179, -0.02, 17.382], [9.903, 7.897, 21.578], [6.403, 7.895, 21.574], [6.799, 7.176, 19.536], [9.904, 6.644, 23.163], [4.654, 5.492, 23.58], [4.773, 9.578, 19.953], [9.905, 2.647, 21.577], [8.642, 6.35, 19.528], [2.905, 6.638, 23.153], [2.904, 7.891, 21.569], [9.905, 1.39, 23.158], [6.405, -0.078, 21.767], [6.405, 1.388, 23.162], [2.861, 10.186, 19.198], [1.642, 3.956, 20.026], [8.155, 0.24, 23.584], [1.154, 9.305, 22.056], [2.904, 1.388, 23.162], [10.139, 7.866, 19.465], [2.977, 3.55, 18.169], [8.153, 7.935, 23.53], [3.048, 5.376, 19.294], [4.653, 7.933, 23.528], [8.156, 2.682, 23.532], [4.653, 4.05, 22.059], [6.405, 5.17, 21.768], [8.154, 4.057, 22.062], [4.617, 4.023, 19.993], [3.86, 1.52, 19.449], [6.565, 8.585, 18.085], [1.156, 7.934, 23.529], [4.655, 9.304, 22.056], [6.781, 3.663, 17.643], [9.779, 1.829, 19.444], [1.156, 5.493, 23.586], [3.599, 8.529, 17.741], [6.399, 2.643, 21.581], [7.684, 1.358, 19.756], [4.843, 7.305, 11.583], [3.856, 7.067, 15.233], [5.96, 0.968, 17.795], [9.292, 7.409, 12.774], [0.533, 4.264, 14.528], [4.87, 7.191, 13.13], [6.266, 4.086, 16.045], [10.008, 2.578, 12.892], [5.988, 2.082, 12.562], [1.412, 4.924, 15.629], [4.847, 8.532, 14.45], [6.32, 1.224, 15.923], [2.924, 5.932, 17.373], [10.407, 8.34, 12.33], [8.639, 7.139, 14.498], [0.083, 0.84, 15.835], [1.872, 4.516, 11.806], [4.105, 6.142, 13.994]]}, "run_times": ["melt and quench of 2 cells with the learned potential PET-MAD, 64 runs (162 atoms): 3,351 to 7,059 s each on 4 vCPUs (AMD EPYC).", "r²SCAN relaxation, 128 runs (162 atoms): 124 to 1,234 s each on 16 vCPUs (AMD EPYC, Intel Xeon).", "HSE06 single point, 4 runs (162 atoms): 381 to 1,154 s each on 16 vCPUs (AMD EPYC, Intel Xeon)."]}